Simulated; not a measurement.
{"formula": "SrRuO3", "space_group": "P2_1/m", "property": "refractive index and optical absorption", "method": {"name": "r²SCAN by independent particles, moved to HSE06's gap, without excitons, local fields, phonons or spin–orbit coupling", "program": "dft", "known_error": "We have no test on magnets, and in our tests on 54 other crystals with direct gaps over 1.2 eV, it missed the refractive index measured below the gap by 3% on average."}, "notes": ["The onsets share the error of HSE06's gap. In our one test on a magnet of a 4d or 5d metal HSE06's gap was about 2 eV wider than the measured one, and in 44 magnetic insulators of 3d metals it missed by 0.7 eV on average.", "The remaining notes are on the crystal's structure and ground state.", "r²SCAN can choose the wrong magnetic order, or give one to a crystal that really has none."], "caution": "Some of these results are doubtful; see the notes after them.", "values": {"refractive_index_at_long_wavelengths": 2.3, "electronic_permittivity": 5.31, "refractive_index_at_589_nm": 2.46, "refractive_index_at_589_nm_by_polarisation": {"at 20° from a": 2.18, "along b": 2.57, "at 32° from c": 2.6}, "birefringence_at_long_wavelengths": 0.311, "birefringence_at_589_nm": 0.422, "abbe_number": null, "onset_of_direct_absorption_at_1_per_μm_eV": 2.67, "onset_above_band_gap_eV": 0.21, "onset_of_direct_absorption_at_10_per_μm_eV": 2.85, "direct_absorption_at_589_nm_per_μm": 0, "efficiency_of_an_ideal_solar_cell_0.5_μm_thick_by_direct_absorption_percent": 8.4}, "structure": {"cell": {"a": 6.19, "b": 3.241, "c": 6.656, "beta": 101.65}, "sites": [["Sr", "2e", 0.1771, 0.25, 0.2772], ["Ru", "2e", 0.6689, 0.25, 0.1635], ["O", "2e", 0.1388, 0.25, 0.8735], ["O", "2e", 0.5487, 0.25, 0.8483], ["O", "2e", 0.7573, 0.25, 0.4417]], "relaxed_in": "r²SCAN", "starting_structure": "a calculated one from the Alexandria database"}, "ground_state": {"method": "r²SCAN", "program": "dft", "energy_above_hull_meV_per_atom": 67, "magnetic_order": "antiferromagnetic"}, "notes_on_the_results": {"notes": ["Every transition is moved up by 1.46 eV, which makes the least direct gap 2.67 eV, as in HSE06. The band gap in HSE06 is 2.46 eV, and without phonons nothing is absorbed between the two.", "The transition across r²SCAN's least direct gap is weak: its Kane energy 2|p|²/m is 0.05 eV, as a mean over polarisations. No transition at that point up to 3.0 eV higher has a mean Kane energy of 1 eV.", "Some polarisation reaches 1 per μm at 2.67 eV, and at 2.82 eV all of them do, a spread of 0.14 eV. The first polarisation lies at 45° from a and the last at 35° from a, 80° apart.", "Up to 10 eV, the mean ε₂, smoothed, has peaks of 3.2 at 3.3 eV, 5.5 at 5.2 eV, 7.3 at 8.2 eV and 5.1 at 9.2 eV.", "The mean index rises by 0.2187 from 656 to 486 nm, for an Abbe number of 6.7, which doesn't count, since the crystal absorbs at or near those wavelengths.", "Sunlight (AM1.5G) offers 6.7 mA/cm² above the band gap of 2.46 eV, of which a film 500 nm thick on a mirror, with no reflection at its front, absorbs 4.2 by direct transitions. With only the radiative loss of a perfect absorber with that gap, a film's efficiency would be 8.4%. That is as uncertain as the absorption near the edge.", "The shift exceeds the gap that it corrects, so the strength of the absorption near the edge is uncertain. Where that absorption is strong, the index is uncertain too, even at long wavelengths. In a magnet one shift for all transitions is crude, and those within an ion's own shell, which colour many such crystals, are missing.", "The remaining notes are on the crystal's structure and ground state.", "The crystal lies 67 meV per atom above another structure of this formula, one from the Materials Project in space group Pnma.", "Without a U, the gap in r²SCAN of a compound with moments on an open d shell can be several times too narrow.", "The ground state leaves out spin–orbit coupling, which is strong on Ru, and can change or remove the moments, and with them the order and any gap."]}, "run_times": {"this_property": ["HSE06 single point with band energies (20 atoms, 30 k-points, bands at 9 k-points, spin-polarised): 65 s on 16 vCPUs (AMD EPYC).", "r²SCAN single point with independent-particle optics, 2 runs (20 atoms, 144 k-points, spin-polarised): 28 s (1 k-point for the optics, 66 empty bands) and 22 min (98 empty bands) on 16 vCPUs (AMD EPYC).", "Together these used 6.2 vCPU-hours."]}}